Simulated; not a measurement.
{"formula": "CuGaTeS", "space_group": "Cc", "property": "point defect", "of": {"defect": "Tm on Cu's site"}, "method": {"name": "HSE06 supercell at one k-point, with the atoms held where r²SCAN left them after a search in PBEsol, and corrected for its size, with the 4f electrons of Tm held in the core, as many as Tm³⁺ has", "program": "VASP 6.6.1, with our DFT code for the band gap and the permittivities, and pydefect 0.10.1 for the correction", "known_error": "This sort of defect wasn't checked systematically, but donors' levels deeper than 0.1 eV were 0.3 eV from measured ones on average, and anion vacancies' 0.5 eV; any level at which the 4f shell of Tm gains or loses an electron is missing, and so is any charge that needs one."}, "notes": ["Charges from +2 to 0 were calculated, in a supercell of 48 atoms whose images lie 10.6 Å apart. There, at one mean-value k-point, away from Γ, VASP relaxed eleven defect structures with PBEsol, and then, with r²SCAN, the best at each charge that the defect held. A relaxation stops, often at its first step in the second functional, once it is predicted to gain under 4 meV more in the first or 8 meV in the second, and that gain is counted. One that runs out of steps may have up to 50 meV left. The size correction (after Kumagai and Oba) uses a static permittivity of 11.8 to 12.9 by axis.", "Only the nearest neighbours are listed, so longer bonds may be left out.", "The remaining notes are on the crystal's structure and ground state.", "r²SCAN puts Cu's and Ag's filled d levels too high, so such a compound's gap is typically 0.6 to 1.1 eV too narrow, and can close."], "caution": "Some of these results are doubtful; see the notes after them.", "values": {"host_band_gap_eV": 1.62, "stable_charges": [2, 0], "further_charges_may_be_stable": true, "transition_levels": [{"charges": "+2/0", "above_valence_band_eV": 0.88, "below_conduction_band_eV": 0.75}]}, "structure": {"cell": {"a": 8.021, "b": 8.025, "c": 6.854, "beta": 124.91}, "sites": [["Cu", "4a", 0, 0.1517, 0], ["Ga", "4a", 0.0433, 0.3916, 0.4996], ["Te", "4a", 0.1456, 0.1189, 0.7502], ["S", "4a", 0.1524, 0.3752, 0.2495]], "relaxed_in": "r²SCAN", "starting_structure": "a calculated one from the Open Quantum Materials Database"}, "ground_state": {"method": "r²SCAN", "program": "our DFT code", "energy_above_hull_meV_per_atom": 40, "magnetic_order": "none"}, "notes_on_the_results": {"notes": ["VASP then ran HSE06 on three of the defect's structures and on the perfect cell, with the atoms held. Those are the states that were stable in r²SCAN or might become so, and the hybrid hasn't tested any other charge. The valence-band top is the perfect cell's highest level, moved by r²SCAN's step from its k-point to the true top, and the gap of 1.6 eV is HSE06's by our DFT code. These values leave out spin–orbit coupling, which narrows the ground state's gap by 0.03 eV.", "As the Fermi level rises through the gap, the defect's charge goes from +2 to 0. (+2/0) lies 0.88 eV above the valence-band top and 0.75 eV below the conduction-band bottom. It takes more than one electron at once (negative U), and there the charge +1 lies 0.11 eV higher. No negative state was found to be stable in the gap.", "Counting from the valence-band top, the study from r²SCAN's energies, in the same gap, has (+2/0) at 0.86 eV.", "At a charge of +2, it has 2 S at 2.52 to 2.59 Å, 2 Te at 2.89 to 3.19 Å and 1 Cu at 3.06 Å, where Cu had 2 S at 2.29 Å and 2 Te at 2.59 Å, and lies 0.9 Å off the site. At a charge of 0, it has 2 S at 2.51 to 2.61 Å, 1 Ga at 2.81 Å and 2 Te at 2.98 to 3.16 Å, where Cu had 2 S at 2.29 Å and 2 Te at 2.59 Å, and lies 0.9 Å off the site, and one Ga atom has moved 0.8 Å off its site.", "At a charge of 0 at least one starting structure didn't settle, or rearranged the whole cell, and is left out. The 4f electrons of Tm are held in the core, so any band edge, level or trapping that they would bring is left out. No run was made at a negative charge, since the search stops where PBEsol shows no level of the defect's own for more electrons, so such a state isn't ruled out."]}, "run_times": {"this_property": ["Our DFT code, r²SCAN single point (8 atoms, 60 k-points): 13 s on 4 vCPUs (AMD EPYC).", "Our DFT code, HSE06 single point with band energies (8 atoms, 80 k-points, bands at 4 k-points): 2.7 min on 16 vCPUs (AMD EPYC).", "Our DFT code, r²SCAN single point with band energies (8 atoms, 5×5×5 k-mesh, bands at 4 k-points): 18 s on 4 vCPUs (AMD EPYC).", "Our DFT code, r²SCAN DFPT Γ-point phonons, permittivity and Born charges with their ground state (8 atoms, 128 k-points, further k-points of its own for the field's response): 3.0 min on 16 vCPUs (AMD EPYC).", "pydefect, finite-size charge corrections, 13 runs: 2 to 4 s each on 4 vCPUs (AMD EPYC), summing to 30 s.", "Its runs, timed or not, include those on the perfect crystal, and the semilocal search for the defect's structures."]}}